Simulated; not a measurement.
{"formula": "Sc2Ag2C", "space_group": "R-3m", "property": "electric field gradients and quadrupole couplings", "method": {"name": "r²SCAN", "program": "dft", "known_error": "In our tests on 74 crystals, 83 quadrupole couplings of various elements lay typically 10% from the measured ones, and within 25% four times in five, though small ones can be far off."}, "notes": ["The gradients are for atoms at rest. Vzz is the tensor's principal value of largest size. A coupling is the size of eQVzz/h, for the isotope's tabulated quadrupole moment Q (Stone, IAEA, INDC(NDS)-0833, 2021)."], "caution": "Some of these results are doubtful; see the notes after them.", "values": {"sites": {"Sc": {"Vzz_1e21_V_per_m2": -0.1, "asymmetry": 0.0, "Vzz_axis": "along c", "isotope": "45Sc", "quadrupole_coupling_size_MHz": 0.525, "highest_NQR_line_MHz": 0.112}, "Ag": {"Vzz_1e21_V_per_m2": 2.94, "asymmetry": 0.0}, "C": {"Vzz_1e21_V_per_m2": 0.95, "asymmetry": 0.0}}}, "structure": {"cell": {"a": 3.293, "c": 27.624}, "sites": [["Sc", "6c", 0, 0, 0.3779], ["Ag", "6c", 0, 0, 0.1285], ["C", "3a", 0, 0, 0]], "relaxed_in": "r²SCAN", "starting_structure": "a calculated one from the Alexandria database"}, "ground_state": {"method": "r²SCAN", "program": "dft", "energy_above_hull_meV_per_atom": 67, "magnetic_order": "none"}, "notes_on_the_results": {"notes": ["At Ag and C, a coarser mesh of k-points may change the gradient by up to a quarter, or by 0.04 × 10²¹ V/m² where it is small."]}, "run_times": {"this_property": ["r²SCAN single point with electric field gradients (5 atoms, 5,488 k-points): 10 s on 16 vCPUs (AMD EPYC).", "r²SCAN single point with electric field gradients (5 atoms, 2,700 k-points): 35 s on 4 vCPUs (Intel Xeon).", "Together these used 5.0 vCPU-minutes."]}}